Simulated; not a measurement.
{"formula": "WO2", "space_group": "P2_1/c", "property": "relaxed structure and ground state", "method": {"name": "vdW-DF2", "program": "VASP 6.6.1", "in_general": "The crystal is relaxed with density functional theory in VASP, a plane-wave PAW code, using vdW-DF2, a nonlocal van der Waals functional, with spin. DFT starts from a learned potential's guess (PET-MAD or PET-OMat) where that lies near the starting structure, and from the starting structure too where the guess goes far. A few collinear magnetic orders are tried wherever a moment survives, and the relaxation keeps the starting symmetry unless such an order lowers it. All this is at 0 K, for perfectly ordered crystals, without zero-point energy, spin–orbit coupling or a Hubbard U. VASP gives the energies, forces and stresses, and our own optimiser moves the atoms and the cell, with the stress corrected for the finite cutoff."}, "structure": {"cell": {"a": 5.703, "b": 5.007, "c": 5.803, "beta": 120.21}, "sites": [["W", "4e", 0.2295, 0.0069, 0.2149], ["O", "4e", 0.1124, 0.7214, 0.3786], ["O", "4e", 0.3916, 0.1988, 0.5923]], "relaxed_in": "vdW-DF2", "starting_structure": "a guess that was made from an entry of the Crystallography Open Database, and that a learned potential may have relaxed", "before_relaxation": {"space_group": "P2_1/c", "cell": {"a": 5.564, "b": 4.899, "c": 5.664, "beta": 120.44}, "sites": [["W", "4e", 0.2309, 0.0088, 0.2162], ["O", "4e", 0.1138, 0.7212, 0.3793], ["O", "4e", 0.3901, 0.1981, 0.5916]]}}, "values": {"volume_Å3_per_atom": 11.93, "density_g_per_cm3": 10.01, "formation_energy_eV_per_atom": -2.242, "band_gap_eV": 0.0, "magnetic_order": "none"}, "notes_on_the_results": {"notes": ["Relaxed WO₂: space group P2_1/c, 12 atoms in the primitive cell, 11.93 Å³ per atom, 10.01 g/cm³", "Neighbours: W has 6 O at 2.01 to 2.13 Å and 1 W at 2.55 Å [WO₆ octahedron, angles 83 to 103°]. O1 has 3 W (1 at 2.01, 1 at 2.05 and 1 at 2.06 Å). O2 has 3 W (1 at 2.05 and 2 at 2.13 Å).", "Formation energy: −2.242 eV per atom, from bcc W (space group Im-3m) and O₂ molecules.", "Magnetism: no moments. No lower state came from starting with parallel or opposed spins.", "Band gap (vdW-DF2): none, so it is a metal. Its electrons could fill whole bands, but these overlap the next by at least 0.78 eV. The density of states at the Fermi level, averaged over about 0.1 eV, is 0.17 per eV per atom."]}, "run_times": {"this_calculation": ["The learned potential PET-MAD, first guess at the structure, which DFT may not use (12 atoms): 10 s on 4 vCPUs (Intel Xeon).", "VASP, vdW-DF2 single point, 9 runs (12 atoms): from 40 s (32 k-points, spin-polarised, light settings) to 6.3 min (90 k-points, spin-polarised, light settings) on 16 vCPUs, summing to 27 min.", "VASP, vdW-DF2 single point, 2 runs (24 atoms, 48 k-points, spin-polarised, light settings): 2.3 to 5.1 min each on 32 vCPUs (Intel Xeon).", "The learned potential PET-OMat, finite-difference Hessian to precondition DFT's relaxation, 2 runs (12 atoms): 7 to 13 s each on 4 vCPUs (Intel Xeon).", "VASP, vdW-DF2 relaxation, 2 runs (12 atoms): 8.3 min (120 k-points, 8 steps) and 12 min (320 k-points, 5 steps) on 16 vCPUs.", "VASP, vdW-DF2 single point with band energies (12 atoms, 300 k-points, bands at 266 k-points): 13 min on 16 vCPUs (AMD EPYC).", "Together these used 20 vCPU-hours."]}}